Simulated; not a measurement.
{"formula": "CuV2O6", "space_group": "C2/c", "property": "altermagnetism and spin splitting", "method": {"name": "r²SCAN+U (U = 3 eV on Cu and 1 eV on V)", "program": "dft", "known_error": "Its classing of a given order agreed with a second analysis for all 137 antiferromagnets in our tests, so it is as sure as the calculated order and structure."}, "notes": ["These values belong to the calculated collinear order, which may well not be the real one, and another order would have others.", "The remaining notes are on the crystal's structure and ground state.", "In our tests on ten oxides and oxychlorides of divalent Cu, the gap in r²SCAN with a U missed measured ones by 0.4 eV on average, and was from 1.0 too narrow to 0.4 too wide.", "r²SCAN+U can choose the wrong magnetic order, or give one to a crystal that really has none."], "caution": "The crystal's structure or ground state is in some doubt; see the notes after the results.", "structure": {"cell": {"a": 9.692, "b": 8.643, "c": 5.917, "beta": 107.51}, "sites": [["Cu", "4e", 0, 0.0791, 0.25], ["V", "8f", 0.1991, 0.4096, 0.2299], ["O", "8f", 0.1203, 0.0847, 0.6781], ["O", "8f", 0.1371, 0.4888, 0.9407], ["O", "8f", 0.1439, 0.2283, 0.225]], "relaxed_in": "r²SCAN+U (U = 3 eV on Cu and 1 eV on V)", "starting_structure": "a calculated one from the Alexandria database"}, "values": {"is_altermagnet": false, "largest_spin_moment_within_a_sphere_μB": 0.73}, "measured": ["Measured on CuV2O6 (triclinic, P-1): ordered moment 0.7 μB (for Cu, 0 K, powder neutron diffraction with NMR extrapolation).", "Measured on CuV2O6 (P-1): ordered moment 0.72 μB (for Cu, assuming one of two possible magnetic structures, extrapolated to 0 K, by neutron diffraction, on a powder)."], "ground_state": {"method": "r²SCAN+U", "program": "dft", "energy_above_hull_meV_per_atom": 7, "magnetic_order": "antiferromagnetic", "kind_of_order_is_decided_in_this_method": false}, "notes_on_the_results": {"notes": ["In the calculated order, spins are opposed in all of the Cu–Cu pairs at 3.26 Å. The real crystal's pattern can be another.", "It isn't an altermagnet, since an inversion takes one spin's atoms to the other's, which makes the two spins' bands the same at every k-point. None of the orders that were searched is one.", "The remaining notes are on the crystal's structure and ground state.", "The crystal lies 7 meV per atom above another structure of this formula, one from the Materials Project in space group P-1.", "The magnetic order is undecided, since the lowest states are too close to rank with confidence.", "The gap depends on the order: in r²SCAN+U and on the same k-points, another state, with a net moment of 1.0 μB per formula unit, has a gap that is 0.12 eV narrower."]}}